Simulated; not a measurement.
{"formula": "KCeTe2", "space_group": "R-3m", "property": "band gap and magnetic moments under pressure", "method": {"name": "r²SCAN+rVV10, from cells of slightly less and more volume with the shape and atoms relaxed, at 0 K", "program": "dft", "known_error": "In our tests of r²SCAN on nine mostly stiff crystals without moments, the gap's dE/d ln V was on average 1.0 eV from the measured one and its dE/dP 7 meV per GPa, though a soft crystal's error per GPa can be many times that, and those tests say nothing of a magnet's slopes."}, "notes": ["The slopes leave out spin–orbit coupling, which can change them.", "The remaining notes are on the crystal's structure and ground state.", "r²SCAN leaves the 4f electron of trivalent Ce at the Fermi level, which can make an insulator a metal. A partly filled 4f shell has several states in r²SCAN, and a calculation can end in one that is up to 0.1 eV per atom above the lowest.", "r²SCAN+rVV10 can choose the wrong magnetic order, or give one to a crystal that really has none."], "caution": "Some of these results are doubtful; see the notes after them.", "values": {"gap_slope_with_pressure_meV_per_GPa": -12.6, "gap_slope_with_log_volume_eV": 0.36, "least_direct_gap_slope_with_log_volume_eV": 0.36, "log_moment_slope_with_log_volume": 0.09, "hydrostatic_bulk_modulus_GPa": 28.7}, "structure": {"cell": {"a": 4.645, "c": 24.211}, "sites": [["K", "3a", 0, 0, 0], ["Ce", "3b", 0, 0, 0.5], ["Te", "6c", 0, 0, 0.2395]], "relaxed_in": "r²SCAN+rVV10", "starting_structure": "a calculated one from the Open Quantum Materials Database"}, "ground_state": {"method": "r²SCAN+rVV10", "program": "dft", "energy_above_hull_meV_per_atom": 0, "band_gap_eV": 1.0, "band_gap_with_spin_orbit_eV": 0.93, "magnetic_order": "antiferromagnetic"}, "notes_on_the_results": {"notes": ["With 2% less and more volume (steps of 0.02 in ln V), and the shape and atoms relaxed, in the same magnetic order, the pressure changes by +0.60 and −0.54 GPa, which is a bulk modulus of 28.7 GPa. Each 1% of volume changes a by 0.28% and c by 0.44%.", "The r²SCAN+rVV10 gap changes by −8 meV when squeezed and by +7 meV when stretched, so dE/d ln V is 0.36 eV and dE/dP is −12.6 meV per GPa.", "The gap stays direct, so the least direct gap has nearly the same slope.", "The integral of the spin density's size, which is 0.29 μB per atom, changes by −0.18% when squeezed and by +0.17% when stretched, so d ln m/d ln V is 0.09.", "A slope of under 1 eV in the volume is within the method's error, so even its sign is unsure.", "The remaining notes are on the crystal's structure and ground state.", "Beside the open 4f shell of trivalent Ce, the gap in r²SCAN+rVV10 usually opens at the 4f levels, and one of this size was typically a third of HSE06's in our tests."]}, "run_times": {"this_property": ["r²SCAN+rVV10 relaxation in a fixed cell, 7 runs (8 atoms, 128 k-points, spin-polarised): from 65 s (1 step) to 2.1 min (3 steps) on 16 vCPUs (Intel Xeon), summing to 11 min.", "r²SCAN+rVV10 single point with band energies, 3 runs (8 atoms, 128 k-points, spin-polarised): from 59 s to 3.9 min (both of those: bands at 49 k-points) on 16 vCPUs (Intel Xeon), summing to 5.9 min.", "Together these used 4.5 vCPU-hours."]}}